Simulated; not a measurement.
{"formula": "(H3O)2ZrF6", "space_group": "C2/c", "property": "surface energy and band edges", "of": {"face": "(1 1 -2)", "termination": "F, with F at 0.58 Å, H at 1.08 Å and F at 1.36 Å beneath it as cut"}, "method": {"name": "r²SCAN+rVV10 on a slab, with HSE06 for the band edges that are marked so", "program": "dft", "known_error": "In our tests on ten faces, ionisation energies were on average 0.4 eV off in HSE06 and 0.8 in r²SCAN, and up to 1.1 and 1.7 too low (MgO), and seven faces' affinities 0.3 and 0.4 eV off on average, and up to 0.9 and 1.2; the surface energy is untested."}, "notes": ["Layers, chains or molecules can stay where the learned potential left them, with forces under the limit, so the outer atoms' moves are unsure.", "The cut isn't flat, but goes round some atoms.", "The cut breaks 4.7 Zr–F (2.20 Å) bonds per nm², besides 2.4 H–F (1.52 Å) contacts, for the two new faces together.", "The slab is bare and stoichiometric. A learned potential (PET-OMat) chose its cut and starting positions, from which r²SCAN+rVV10 relaxed it, with its middle held. A reconstruction may have been missed.", "The remaining notes are on the crystal's structure and ground state.", "The gap in r²SCAN+rVV10 is typically 20 to 30% too narrow, by our tests."], "caution": "Some of these results are doubtful; see the notes after them.", "values": {"surface_energy_J_per_m2": 0.4, "ionisation_energy_eV": 9.7, "electron_affinity_eV": 2.59, "ionisation_energy_hse06_eV": 10.83, "electron_affinity_hse06_eV": 2.14, "gap_at_face_eV": 7.11, "tensile_surface_stress_averaged_over_directions_N_per_m": 0.3, "outer_atoms_move_out_from_slab_middle_A": {"F": -0.76}}, "structure": {"cell": {"a": 6.892, "b": 12.484, "c": 6.662, "beta": 109.51}, "sites": [["Zr", "4e", 0, 0.0498, 0.25], ["O", "8f", 0.0688, 0.3227, 0.0011], ["H", "8f", 0.0846, 0.3184, 0.573], ["H", "8f", 0.1164, 0.2693, 0.1207], ["H", "8f", 0.1147, 0.3979, 0.0547], ["F", "8f", 0.0078, 0.0916, 0.5563], ["F", "8f", 0.1883, 0.1906, 0.3042], ["F", "8f", 0.2018, 0.5009, 0.1401]], "relaxed_in": "r²SCAN+rVV10", "starting_structure": "a calculated one from the Materials Project", "slab": {"atoms": 180, "thickness_A": 19.1, "surface_cell": {"a": 7.13, "b": 12.01, "gamma": 82.6}}}, "ground_state": {"method": "r²SCAN+rVV10", "program": "dft", "energy_above_hull_meV_per_atom": 0, "magnetic_order": "none"}, "notes_on_the_results": {"notes": ["Relaxing moves F atoms by up to 1.5 Å, so the values are of a face that has rearranged, and may no longer end as it was cut.", "The gap is wider than any in our tests, so the band edges may be off by more than in those.", "Another cut of this face gives 0.4 J/m²."]}, "run_times": {"this_property": ["The learned potential PET-OMat, first guess at the structure, which DFT may not use (30 atoms): 18 s on 4 vCPUs (AMD EPYC).", "The learned potential PET-OMat, screening and relaxations of candidate slabs, 3 runs (at most 128 atoms): from 2.8 min (1 face) to 26 min (13 faces) on 16 vCPUs, summing to 41 min.", "r²SCAN+rVV10 relaxation in a fixed cell, 8 runs (cell with vacuum): from 37 s (90 atoms, 9 k-points, 7 steps) to 94 s (180 atoms, 6 k-points, 7 steps) on 16 vCPUs (AMD EPYC), summing to 8.6 min.", "r²SCAN+rVV10 single point, 14 runs: from 7 s (30 atoms, 48 k-points) to 49 s (180 atoms, 6 k-points, cell with vacuum) on 16 vCPUs (AMD EPYC), summing to 5.2 min.", "r²SCAN+rVV10 single point (30 atoms, 36 k-points): 12 s on 4 vCPUs (AMD EPYC).", "r²SCAN+rVV10 single point with band energies, 4 runs (cell with vacuum): from 30 s (90 atoms, 9 k-points, bands at 20 k-points) to 1.9 min (180 atoms, 6 k-points, bands at 17 k-points) on 16 vCPUs (AMD EPYC), summing to 4.5 min.", "r²SCAN+rVV10 single point with band energies, 2 runs (30 atoms, bands at 1 k-point): 10 s (3×3×3 k-mesh) and 10 s (24 k-points) on 4 vCPUs (AMD EPYC).", "HSE06 single point with band energies (30 atoms, 3×3×3 k-mesh, bands at 6 k-points): 19 s on 16 vCPUs (AMD EPYC).", "HSE06 single point, 4 runs (cell with vacuum): from 32 s (60 atoms, 4 k-points) to 62 s (120 atoms, 2 k-points) on 16 vCPUs (AMD EPYC), summing to 3.1 min.", "Together these used 17 vCPU-hours.", "These runs were for 4 cuts of its faces together."]}}